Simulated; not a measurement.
{"formula": "Au5In2Sb2", "space_group": "P-1", "property": "orbital make-up of the electronic states", "method": {"name": "r²SCAN, with Löwdin's projections of the states", "program": "our DFT code", "known_error": "In our tests on 61 crystals, our DFT code and VASP agreed within 0.05 eV on a centre and 1 point on a share nine times in ten, but another choice of orbitals often changes a share by 10 to 60% of itself, and typically moves a centre by 0.1 eV, or by 0.3 for an early metal's d and 0.7 for a metal's p."}, "notes": ["Our DFT code projects the states on free atoms' orbitals, made orthogonal by Löwdin's method, and our own script averages over energy, so counts and shares are approximate.", "A shell's centre is the mean energy of the middle 80% of its filled states, over all its element's atoms, and its marks are the means around their 10% and 90% points. Its count includes its share of the bonds, so a formally empty shell has one too.", "Energies are from the Fermi level, and states are counted down to −12 eV, or −17 for In 5s, In 5p, Sb 5s and Sb 5p. A shell may have gaps between its marks, so its centre is a mean and needn't be a level. Weight in a distant band can pull a mark far out, and the centre too.", "Densities of states are of both spins, and are converged to about 5%, except beside narrow peaks and in dips. Those at the Fermi level are averaged over about 0.1 eV, so beside a steep edge they take in its tail.", "The rest of the states lies in shells that aren't named, such as most elements' outer s, or in no orbital, as between the atoms. Most metals' empty p shells aren't projected on, so their neighbours' counts and shares take in part of that weight.", "These states are calculated without spin–orbit coupling, which would split Au 5d, In 5p and Sb 5p.", "The remaining notes are on the crystal's structure and ground state.", "The crystal's structure is within 0.1 Å of space group C2/m."], "caution": "The crystal's structure or ground state is in some doubt; see the notes after the results.", "structure": {"cell": {"a": 4.11, "b": 6.877, "c": 8.644, "alpha": 116.71, "beta": 90.51, "gamma": 107.23}, "sites": [["Au", "1a", 0, 0, 0], ["Au", "2i", 0.341, 0.6814, 0.2248], ["Au", "2i", 0.3275, 0.6557, 0.5483], ["In", "2i", 0.3241, 0.6491, 0.8823], ["Sb", "2i", 0.0137, 0.0271, 0.3265]], "relaxed_in": "r²SCAN", "starting_structure": "a calculated one from the Alexandria database"}, "values": {"filled_shells": {"Au 5d": {"electrons_per_atom": 9.6, "centre_eV": -4.62, "lower_mark_eV": -5.9, "upper_mark_eV": -3.3}, "In 5s": {"electrons_per_atom": 1.5, "centre_eV": -5.03, "lower_mark_eV": -7.7, "upper_mark_eV": -0.8}, "In 5p": {"electrons_per_atom": 1.8, "centre_eV": -3.77, "lower_mark_eV": -7.5, "upper_mark_eV": -0.6}, "Sb 5s": {"electrons_per_atom": 1.8, "centre_eV": -9.3, "lower_mark_eV": -11.2, "upper_mark_eV": -2.7}, "Sb 5p": {"electrons_per_atom": 3.3, "centre_eV": -3.49, "lower_mark_eV": -6.6, "upper_mark_eV": -0.5}}, "states_at_the_fermi_level_per_eV_per_atom": 0.36, "mean_states_per_eV_per_atom_in_ranges_from_the_fermi_level": {"−1.5 to 0 eV": 0.39, "−0.3 to 0 eV": 0.35, "0 to 0.3 eV": 0.37, "0 to 1.5 eV": 0.38}, "shares_at_the_fermi_level_percent": {"Sb 5p": 36, "In 5p": 22, "Au 5d": 13, "In 5s": 8, "Sb 5s": 3, "the rest": 18}, "states_at_the_fermi_level_per_eV_per_atom_of_its_element": {"Au 5d": 0.084, "In 5s": 0.13, "In 5p": 0.36, "Sb 5s": 0.052, "Sb 5p": 0.59}}, "ground_state": {"method": "r²SCAN", "program": "our DFT code", "energy_above_hull_meV_per_atom": 45, "magnetic_order": "none"}, "notes_on_the_results": {"notes": ["Within 1.5 eV of the Fermi level the density of states, per eV and atom and averaged over about 0.1 eV, is highest (0.43) at −0.75 eV. Within 1.5 eV of the Fermi level it is lowest (0.34) at +0.50 eV.", "The remaining notes are on the crystal's structure and ground state.", "The crystal's relaxation moved far from the starting structure."]}, "run_times": {"this_property": ["Our DFT code, r²SCAN single point with density of states (9 atoms, 300 k-points, 1,782-point k-mesh for the density of states): 2.5 min on 16 vCPUs (Intel Xeon)."]}}